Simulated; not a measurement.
{"formula": "Y6Rh2Ge", "space_group": "Immm", "property": "optical response and colour of a metal", "method": {"name": "r²SCAN", "program": "dft", "known_error": "In our tests on 21 metals, its reflectance near 633 nm missed the measured one by 4 percentage points in the median, but by 19 to 28 in copper, TiN and AuAl₂, and in an earlier test by 38 in VN."}, "notes": ["The spectrum is that of independent particles, without local fields or spin–orbit coupling. The free electrons' damping isn't calculated, but taken as 0.1 eV. The transitions between bands are smeared by 0.1 eV, and their lifetimes, which would smooth peaks and dips, are left out.", "A reflectance is a flat surface's at normal incidence, and the colour is that of its mirror reflection in daylight. They and ε are means over polarisations. The film is free-standing and has that mean ε, and the sunlight is AM1.5G. The sphere is far smaller than the wavelength, and a value for a range is a mean over photon energy.", "The lowest plasmon is taken as the first energy at which ε₁ rises through zero with an ε₂ under 2, or under 5 if that zero is sharp. The strongest peak of energy loss can lie far higher. Over 8 eV ε₁ often grazes zero, so the plasmon can be many eV wide, and another zero could have counted. Its energy hasn't been tested against measurement."], "values": {"unscreened_plasma_energy_of_free_electrons_eV": 1.84, "least_unscreened_plasma_energy_over_polarisations_eV": 1.57, "polarisation_of_plasmon_and_onset": "along a", "lowest_plasmon_eV": 13.04, "interband_onset_eV": null, "reflectance_percent": {"450 nm": 49, "550 nm": 51, "633 nm": 50, "650 nm": 50}, "permittivity_at_633_nm": {"ε1": 2.0, "ε2": 19}, "interband_ε2": {"0.5 eV": 62, "0.75 eV": 42, "1 eV": 36, "1.25 eV": 26, "1.5 eV": 23, "2 eV": 19, "3 eV": 13, "5 eV": 6.4}, "colour_CIELAB": {"L*": 77, "a*": -1, "b*": 2, "C*": 3}, "sunlight_absorbed_by_an_opaque_piece_percent": 45, "daylight_through_a_10_nm_film_percent": 25, "width_of_hyperbolic_range_eV": 0.0, "absorption_of_a_small_sphere_in_water_um2_per_um3": {"400 to 700 nm": 16, "700 to 1350 nm": 5.6}, "mean_interband_ε2_from_800_to_2500_nm": 36}, "structure": {"cell": {"a": 9.383, "b": 9.649, "c": 10.11}, "sites": [["Y", "8l", 0, 0.3044, 0.2375], ["Y", "8m", 0.1905, 0, 0.169], ["Y", "8n", 0.2801, 0.3234, 0], ["Rh", "4g", 0, 0.1651, 0], ["Rh", "4i", 0, 0, 0.37], ["Ge", "2b", 0, 0.5, 0.5], ["Ge", "2d", 0.5, 0, 0.5]], "relaxed_in": "r²SCAN", "starting_structure": "a guess, made by putting other elements into a known structure and scaling its cell"}, "ground_state": {"method": "r²SCAN", "program": "dft", "energy_above_hull_meV_per_atom": 79, "magnetic_order": "none"}, "notes_on_the_results": {"notes": ["The free electrons' plasma energy is 1.84 eV (2.1 along a, 1.8 along b and 1.6 along c). The plasmon is given for light polarised along a, where the crystal conducts best. That polarisation's ε₁ first rises through zero at 1.21 eV, but with an ε₂ of 19 that is too damped to count as a plasmon. The lowest zero that is sharp, or has little loss, is the plasmon at 13.04 eV.", "For light polarised along a, the ε₂ of the transitions between bands is already over 1 at 0.3 eV, the lowest energy that is looked at, so no onset is given. A clear window, in which it stays under 1 just above the plasmon, is looked for only where the plasmon lies under 5 eV.", "At 633 nm, by axis, ε is 5.1 + 17i along a, 2.1 + 14i along b and −1.1 + 26i along c. Depending on the polarisation, it reflects 47% along a, 46% along b and 59% along c, a contrast of 13 points.", "The absorption of a small sphere of it in water has no strong, clear peak between 0.5 and 5 eV, but rises to 81 μm² per μm³ by 5 eV. The sphere's plasmon needs ε₁ near −3.5 and a small ε₂.", "From 0.3 eV, the lowest energy that is looked at, to 1.85 eV, ε₁ is negative for one polarisation and positive for another, and that is the widest of several such stretches. But to count as hyperbolic it has to be larger in size than ε₂ in both, and no such range is 0.05 eV wide. Within that stretch it comes nearest at 0.30 eV, where ε is −30 + 103i along a, 13 + 84i along b and 33 + 72i along c."]}, "run_times": {"this_property": ["r²SCAN single point with independent-particle optics (18 atoms, 5×5×5 k-mesh, 321 bands, k·p interpolation between the k-points): 2.0 min on 16 vCPUs (Intel Xeon)."]}}